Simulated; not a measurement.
{"formula": "Mn5S8", "space_group": "C2/m", "property": "magnetic moments under pressure", "method": {"name": "r²SCAN, from cells of slightly less and more volume with the shape and atoms relaxed, at 0 K", "program": "dft", "known_error": "In our tests of r²SCAN on three strongly magnetic metals, the net moment's fall with pressure was within 12% of the measured one in two of them, but three times too small in YFe₂, and in 29 crystals whose d ln m/d ln V was 1 or more, another meta-GGA found no magnetic order in half, and typically differed by a factor of two in the rest."}, "notes": ["r²SCAN can give V, Cr or Mn moments that are too large, or that the real metal lacks, and may then make it far too soft. In one test, on ten metals in which a third or more of the atoms were of those elements and had at least 1 μB, three bulk moduli were 24 to 43% below the measured ones, and the rest within 18%.", "The remaining notes are on the crystal's structure and ground state.", "Without a U, r²SCAN can turn an insulating sulfide or selenide with moments into a metal, as r²SCAN did GaV₄S₈ in our tests, though most such metals had no gap in HSE06 either.", "r²SCAN can give a metal moments that are too large, or that the real one lacks, and can choose the wrong order.", "r²SCAN's large moments on Mn made several metals' volumes over 5% too large in our tests."], "caution": "The crystal's structure or ground state is in some doubt; see the notes after the results.", "structure": {"cell": {"a": 11.67, "b": 6.833, "c": 8.231, "beta": 133.47}, "sites": [["Mn", "2a", 0, 0, 0], ["Mn", "4h", 0, 0.2577, 0.5], ["Mn", "4i", 0.2613, 0, 0.008], ["S", "4i", 0.0192, 0, 0.3225], ["S", "4i", 0.4707, 0, 0.6709], ["S", "8j", 0.2155, 0.2463, 0.1658]], "relaxed_in": "r²SCAN", "starting_structure": "a guess, made by putting other elements into another crystal's structure, and relaxing or resizing it with learned potentials"}, "values": {"log_moment_slope_with_log_volume": 0.38, "hydrostatic_bulk_modulus_GPa": 37.8}, "ground_state": {"method": "r²SCAN", "program": "dft", "energy_above_hull_meV_per_atom": 36, "magnetic_order": "ferrimagnetic", "kind_of_order_is_decided_in_this_method": false}, "notes_on_the_results": {"notes": ["With 2% less and more volume (steps of 0.02 in ln V), and the shape and atoms relaxed, in the same magnetic order, the pressure changes by +0.81 and −0.70 GPa, which is a bulk modulus of 37.8 GPa. Each 1% of volume changes a by 0.58%, b by 0.09% and c by 0.29%, and the angles too.", "The integral of the spin density's size, which is 1.53 μB per atom, changes by −0.81% when squeezed and by +0.72% when stretched, so d ln m/d ln V is 0.38. The net moment doesn't change.", "The remaining notes are on the crystal's structure and ground state.", "The magnetic order is undecided, since the lowest states are too close to rank with confidence.", "Against the structure on which the magnetic orders were first compared, the lowest one's relaxation strains the crystal by up to 1.6% and shifts atoms by up to 0.07 Å."]}, "run_times": {"this_property": ["r²SCAN relaxation in a fixed cell, 7 runs (13 atoms, 360 k-points, spin-polarised): from 48 s (3 steps) to 2.6 min (6 steps) on 16 vCPUs (Intel Xeon), summing to 9.1 min."]}}